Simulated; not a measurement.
{"formula": "TiTaC2", "space_group": "P4/mmm", "property": "a calculation that gave no result", "of": {"calculation": "a search for hops in a learned potential", "settings": {"ion": "C", "by": "interstitial"}}, "method": {"name": "a search for hops in a learned potential, for the crystal as relaxed in r²SCAN", "program": "UPET 0.3.1, and the DFT code"}, "structure": {"cell": {"a": 3.115, "c": 4.391}, "sites": [["Ti", "1a", 0, 0, 0], ["Ta", "1d", 0.5, 0.5, 0.5], ["C", "1b", 0, 0, 0.5], ["C", "1c", 0.5, 0.5, 0]], "relaxed_in": "r²SCAN", "starting_structure": "an ordered model of a disordered alloy, made by putting other elements into a structure from the Materials Project or the Crystallography Open Database and relaxing it with the learned potential PET-OMat"}, "ground_state": {"method": "r²SCAN", "program": "dft", "energy_above_hull_meV_per_atom": 0, "magnetic_order": "none"}, "notes_on_the_results": {"notes": ["No barrier is given for interstitial C, since the search in the learned potential failed to reach the saddle of a hop that may decide the barrier, and a second search, in PET-OMat, gave no sound path either. So DFT had no sound path to calculate. The search ran in the learned potential PET-MAD, in a supercell of 64 atoms that repeats every 8.8 Å, with the crystal's lattice held. The interstitial and its saddles were then relaxed again in a cell of 320 atoms (16.5 Å), whose energies are given. The interstitial can rest in several forms. Form A is at (0.00, 0.50, 0.11), with 2 Ti at 1.99 Å and 2 C at 1.46 Å. Form B, which is 0.55 eV higher, is at (0.12, 0.38, 0.24), with 2 Ti at 1.97 to 2.22 Å, 2 Ta at 2.05 to 2.24 Å and 2 C at 1.46 to 1.50 Å. Energies are counted from the interstitial's lowest form. The interstitial's lowest hops are one from form A to form A, of 0.97 Å along c, with its saddle at 0.16 eV; one from form B to form B, of 1.07 Å along ⟨110⟩, at 0.65 eV; one from form B to form B, of 2.07 Å along c, at 0.66 eV; one from form A to form B, of 1.75 Å, at 0.66 eV; one from form A to form B, of 2.80 Å, at 0.95 eV. Of 40 candidate hops, 31 were followed to a saddle. As the potential relaxes them, without DFT, the hops that it followed to a saddle cross the crystal in the ab plane at 0.66 eV, which is at best an upper limit. That figure doesn't count as a value. As the potential relaxes it, a form of the interstitial has equivalent places 0.7 Å apart, which the search counts as one. No saddle was sought for the step between them, so if the path needs that step, the barrier may be higher. Halfway along, and roughly relaxed by the potential in the smaller cell, 2 hops whose saddles weren't reached lie at 0.35 eV (though its saddle is probably over 0.59) and 0.59 eV. The search broke down there, so that is no result. Their bands had their highest images at 35.30 eV and 9.40 eV when given up, which is no result either. The search was then repeated with PET-OMat as the potential. As the potential relaxes them, without DFT, the hops that it followed to a saddle cross the crystal in the ab plane at 1.10 eV, which is at best an upper limit. That figure doesn't count as a value. Halfway along, and roughly relaxed by the potential in the smaller cell, one hop whose saddle wasn't reached lies at 0.31 eV. The search broke down there, so that is no result. Its band had its highest image at 9.08 eV when given up, which is no result either. Every barrier, place, length and energy here, but the perfect crystal's, comes from structures that the learned potential relaxed and DFT didn't. Fixed settings of the search for hops, unless a run says otherwise: BFGS relaxes the defect's forms to 0.015 eV/Å or for 150 steps, whichever comes first. A band starts with 5 to 9 images between its ends, and has springs of 1 eV/Å² and the improved tangent. FIRE moves it to 0.3 eV/Å or for 25 steps, and then, with its top image climbing and looser limits for the others, to 0.04 eV/Å or for 80 steps. A band that passes a resting place is split there. A top image that hasn't settled is then moved on its own, by BFGS. A hop is given up if its ends relax to other places, if over 0.12 eV/Å is left on its top image, or if an atom jumps over 2.2 Å between images. In a larger cell BFGS relaxes each form and saddle to 0.01 eV/Å or for 110 steps, with a saddle kept from moving along its band. Any band still running 120 minutes into the search is stopped, and so is any relaxation at 180 minutes. Within one search, any second potential only recalculates the energies, with no atom moved, and its figures aren't given here."]}, "run_times": {"this_calculation": ["The learned potential PET-MAD, relaxations and nudged elastic bands for an interstitial's hops (65 atoms, at least 31 paths, minima and saddles relaxed again with 321 atoms): 2.0 h on 16 vCPUs (AMD EPYC).", "The learned potential PET-OMat, relaxations and nudged elastic bands for an interstitial's hops (65 atoms, at least 18 paths, minima and saddles relaxed again with 321 atoms): 1.8 h on 16 vCPUs (AMD EPYC).", "Together these used 61 vCPU-hours."]}}